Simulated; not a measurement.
{"formula": "BaAg2SiS4", "space_group": "I222", "property": "Raman spectrum", "method": {"name": "harmonic modes at Γ, from force constants, Born charges and Raman tensors by perturbation theory in r²SCAN, with Placzek's formula for a powder's areas at 532 nm and 300 K, off resonance", "program": "The DFT code, with our own scripts for the modes, their symmetries and their areas", "known_error": "In our tests on 40 insulators, half of 110 measured Raman lines were met within 1.4%, and nine in ten within 7%; the line of largest area was the one that is measured strongest in 8 of 10 crystals (whose spectra we took from memory), and no efficiency was set against a measured one."}, "notes": ["Strongest means of largest area. Widths aren't calculated, and a narrow line may stand taller.", "Only a few kinds of bond are examined in naming a mode's motion, so it may also stretch others.", "Stability away from Γ wasn't calculated.", "The remaining notes are on the crystal's structure and ground state.", "r²SCAN puts Cu's and Ag's filled d levels too high, so such a compound's gap is typically 0.6 to 1.1 eV too narrow, and can close."], "caution": "Some of these results are doubtful; see the notes after them.", "structure": {"cell": {"a": 6.692, "b": 6.915, "c": 8.014}, "sites": [["Ag", "4i", 0, 0, 0.2962], ["Ba", "2b", 0.5, 0, 0], ["Si", "2d", 0, 0.5, 0], ["S", "8k", 0.1831, 0.3179, 0.151]], "relaxed_in": "r²SCAN", "starting_structure": "a calculated one, made by putting other elements into a structure from the Materials Project or the Crystallography Open Database and relaxing it with the learned potential PET-OMat"}, "values": {"lines_allowed_by_symmetry": 21, "strongest_line_cm-1": 392, "strongest_line_percent_of_area": 32, "strongest_line_efficiency_1e-9_per_cm_per_sr": 600, "total_efficiency_1e-9_per_cm_per_sr": 1900, "lines": [{"frequency_cm-1": 30, "symmetry": "A", "area_percent_of_strongest": null, "kinetic_energy_and_motion": "Ag 100%"}, {"frequency_cm-1": 50, "symmetry": "B3", "area_percent_of_strongest": 18, "kinetic_energy_and_motion": "Ag 48%, Ba 41%"}, {"frequency_cm-1": 55, "symmetry": "B1", "area_percent_of_strongest": 16, "kinetic_energy_and_motion": "Ag 56%, Ba 31%"}, {"frequency_cm-1": 57, "symmetry": "B2", "area_percent_of_strongest": 9, "kinetic_energy_and_motion": "Ag 48%, Ba 36%, S 15%"}, {"frequency_cm-1": 62, "symmetry": "B3", "area_percent_of_strongest": 65, "kinetic_energy_and_motion": "Ag 71%"}, {"frequency_cm-1": 82, "symmetry": "B2", "area_percent_of_strongest": 3, "kinetic_energy_and_motion": "Ag 65%, S 21%"}, {"frequency_cm-1": 120, "symmetry": "B2", "area_percent_of_strongest": 5, "kinetic_energy_and_motion": "S 38%, Ag 27%, Ba 19%"}, {"frequency_cm-1": 123, "symmetry": "B1", "area_percent_of_strongest": 4, "kinetic_energy_and_motion": "S 47%, Ba 41%; shifts SiS₄ groups"}, {"frequency_cm-1": 143, "symmetry": "B3", "area_percent_of_strongest": 1, "kinetic_energy_and_motion": "S 75%, Ba 18%"}, {"frequency_cm-1": 163, "symmetry": "B2", "area_percent_of_strongest": "<1", "kinetic_energy_and_motion": "S 84%; turns SiS₄ groups"}, {"frequency_cm-1": 191, "symmetry": "A", "area_percent_of_strongest": 2, "kinetic_energy_and_motion": "S 100%; bends SiS₄ groups"}, {"frequency_cm-1": 196, "symmetry": "B3", "area_percent_of_strongest": "<1", "kinetic_energy_and_motion": "S 52%, Ag 30%, Si 18%; stretches Ag–S"}, {"frequency_cm-1": 222, "symmetry": "B1", "area_percent_of_strongest": "<1", "kinetic_energy_and_motion": "S 99%; turns SiS₄ groups"}, {"frequency_cm-1": 242, "symmetry": "A", "area_percent_of_strongest": 52, "kinetic_energy_and_motion": "S 100%; bends SiS₄ groups"}, {"frequency_cm-1": 263, "symmetry": "B1", "area_percent_of_strongest": 7, "kinetic_energy_and_motion": "S 81%, Si 18%; bends SiS₄ groups"}, {"frequency_cm-1": 274, "symmetry": "B3", "area_percent_of_strongest": 24, "kinetic_energy_and_motion": "S 85%; bends SiS₄ groups"}, {"frequency_cm-1": 290, "symmetry": "B2", "area_percent_of_strongest": 6, "kinetic_energy_and_motion": "S 79%; bends SiS₄ groups"}, {"frequency_cm-1": 392, "symmetry": "A", "area_percent_of_strongest": 100, "kinetic_energy_and_motion": "S 100%; stretches Si–S symmetrically"}, {"frequency_cm-1": 491, "symmetry": "B1", "area_percent_of_strongest": "<1", "kinetic_energy_and_motion": "Si 64%, S 36%; stretches Si–S antisymmetrically"}, {"frequency_cm-1": 501, "symmetry": "B3", "area_percent_of_strongest": 1, "kinetic_energy_and_motion": "Si 60%, S 40%; stretches Si–S antisymmetrically"}, {"frequency_cm-1": 510, "symmetry": "B2", "area_percent_of_strongest": 1, "kinetic_energy_and_motion": "Si 62%, S 38%; stretches Si–S antisymmetrically"}], "optical_modes_by_where_symmetry_allows_them": {"Raman": "4A", "Raman and infrared": "5B1 + 6B2 + 6B3"}, "mean_electronic_permittivity": 5.62}, "ground_state": {"method": "r²SCAN", "program": "dft", "energy_above_hull_meV_per_atom": 0, "magnetic_order": "none"}, "notes_on_the_results": {"notes": ["Its lines under 50 cm⁻¹ aren't counted among the strongest, in the shares or in the efficiencies. They lie close to the laser's own line, and their areas go nearly as the inverse square of an unsure frequency. As calculated, and in percent of the strongest line above 50 cm⁻¹, the area is 167 at 30 cm⁻¹.", "The line at 62 cm⁻¹ is 65% as strong as the strongest, so the calculation's error could make them change places.", "In the vibration at 392 cm⁻¹, with the largest move of an atom taken as 0.1 Å, the first-order changes of length include +0.10 Å for Si–S (2.13 Å long), −0.04 to −0.03 Å for Ag–S (2.50 to 2.77 Å long) and −0.06 to 0.00 Å for Ba–S (3.29 to 3.30 Å long).", "With a least direct gap of only 1.69 eV in r²SCAN, the Raman strengths are rough, and in our test a gap of 1.2 eV gave ZnO the wrong strongest line. They grow fast as a gap narrows, so any error in the gap shows in them, and a laser of 2.33 eV that is near the real gap, or above it, gives other strengths, by resonance.", "Polar modes are given at their transverse frequencies, with only the Raman area that is scattered within about 15 cm⁻¹ of those. Their longitudinal and oblique waves scatter at other frequencies, up to 536 cm⁻¹, and are left out of the lines, the total and the shares."]}, "run_times": {"this_property": ["r²SCAN DFPT Γ-point phonons, permittivity and Born charges with their ground state (8 atoms, 96 k-points, further k-points of its own for the field's response): 18 s on 16 vCPUs (AMD EPYC 9R45).", "r²SCAN DFPT Raman tensors and χ⁽²⁾ with their ground state (8 atoms, 4×4×4 k-mesh, 6×6×6 k-mesh for the density and further k-points of its own for the field's response): 3.5 min on 16 vCPUs (Intel Xeon).", "Together these used 61 vCPU-minutes."]}}